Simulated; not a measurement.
{"formula": "KOH", "space_group": "P2_1/c", "property": "relaxed structure and ground state", "method": {"name": "MS2", "program": "VASP 6.6.1", "in_general": "The crystal is relaxed with density functional theory in VASP, a plane-wave PAW code, using MS2, a meta-GGA functional, with spin. DFT starts from a learned potential's guess (PET-MAD or PET-OMat) where that lies near the starting structure, and from the starting structure too where the guess goes far. A few collinear magnetic orders are tried wherever a moment survives, and the relaxation keeps the starting symmetry unless such an order lowers it. All this is at 0 K, for perfectly ordered crystals, without zero-point energy, spin–orbit coupling, a Hubbard U or long-range dispersion forces. VASP gives the energies, forces and stresses, and our own optimiser moves the atoms and the cell, with the stress corrected for the finite cutoff. In our tests, runs on one structure settled in states up to 0.17 eV per atom apart, and volumes were up to 8% too small.", "caveats": ["When hot, KOH is cubic, with its OH ions oriented at random. This is an ordered monoclinic form."]}, "caution": "Some of these results are doubtful; see the notes after them.", "values": {"volume_Å3_per_atom": 13.8, "density_g_per_cm3": 2.25, "formation_energy_eV_per_atom": -1.328, "band_gap_eV": 4.24, "least_direct_gap_eV": 4.25, "magnetic_order": "none"}, "structure": {"cell": {"a": 5.694, "b": 3.947, "c": 7.875, "beta": 110.67}, "sites": [["K", "4e", 0.2173, 0.249, 0.4303], ["O", "4e", 0.2825, 0.7302, 0.1985], ["H", "4e", 0.4283, 0.6223, 0.7322]], "relaxed_in": "MS2", "starting_structure": "a measured one, of the deuterated compound, from the Crystallography Open Database", "before_relaxation": {"space_group": "P2_1/c", "cell": {"a": 5.903, "b": 3.942, "c": 7.922, "beta": 113.95}, "sites": [["K", "4e", 0.205, 0.243, 0.441], ["O", "4e", 0.266, 0.736, 0.211], ["H", "4e", 0.431, 0.639, 0.737]]}}, "measured": ["Measured at an unlisted temperature: a = 5.903 Å, b = 3.942 Å, c = 7.922 Å and β = 113.95° (Mach et al., Zeitschrift für anorganische und allgemeine Chemie 553, 187, 1987; COD 1538672). That crystal had deuterium in place of hydrogen. The relaxed volume is 1.7% smaller. In the measured cell, the relaxed fractional coordinates put every atom within 0.17 Å of its measured place."], "notes_on_the_results": {"notes": ["Relaxed KOH: space group P2_1/c, 12 atoms in the primitive cell, 13.80 Å³ per atom, 2.25 g/cm³", "Neighbours: K has 7 O (5 at 2.66 to 2.88 and 2 at 3.28 to 3.34 Å). O has 1 H at 0.97 Å and 7 K (5 at 2.66 to 2.88 and 2 at 3.28 to 3.34 Å). H has 1 O at 0.97 Å, and faces 1 O at 2.08 Å (O–H···O 175°). The shortest K–K distance is 3.60 Å.", "The strongest bonds, judged by their lengths, form layers, but the longer bonds between those, of which the shortest is K–O at 3.28 Å, add up to enough for the network to count as three-dimensional.", "DFT ends in this structure from a learned potential's guess. From the starting structure it ends in a similar one, which isn't clearly lower.", "Formation energy: −1.328 eV per atom, from bcc K (space group Im-3m), O₂ molecules and H₂ molecules.", "Magnetism: no moments survive from a start with parallel spins.", "Band gap (MS2): 4.24 eV, indirect, from the zone-boundary point k = (0.5, 0, 0) to Γ. The least direct gap is 4.25 eV, at Γ. Here k is in the reciprocal axes of the conventional cell."]}, "run_times": {"this_calculation": ["VASP, MS2 single point, 4 runs (12 atoms): from 2.2 min to 3.6 min (both of those: 120 k-points) on 4 vCPUs, summing to 12 min.", "The learned potential PET-OMat, finite-difference Hessian to precondition DFT's relaxation, 3 runs (12 atoms): 10 to 14 s each on 4 vCPUs, summing to 34 s.", "VASP, MS2 relaxation, 3 runs (12 atoms): from 3.8 min (36 k-points, 4 steps) to 6.2 min (24 k-points, 9 steps) on 4 vCPUs (AMD EPYC), summing to 14 min.", "VASP, MS2 single point with band energies (12 atoms, 60 k-points, bands at 156 k-points): 13 min on 4 vCPUs (AMD EPYC).", "Together these used 2.6 vCPU-hours."]}}